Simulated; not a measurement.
{"step": "HCHO* → HCO* + H*", "covered_by": "(EtCp)*, 3 in the cell, or 1.9 a nm²", "abbreviations": {"EtCp": "ethylcyclopentadienyl, C7H9"}, "face": "Rh(111)", "about": "Part of a network of reactions for the thermal atomic layer deposition of Rh on itself. The slab was cut from the crystal at rev-vdW-DF2's lattice (a = 3.811 Å), and is 6.6 Å thick, with its lowest 50% of atoms held. In rev-vdW-DF2's tests of this slab with Cl, CO and an adatom, a finer k-mesh than the energies' moved an energy of adsorption by up to 0.01 eV (0.6%), a wider cell (where the site was the same) by 0.04 eV (2.1%), and more held layers by 0.06 eV (3.0%), where the percentages are of those energies' mean size. The clean slab has no moment in rev-vdW-DF2, but r²SCAN+rVV10 has a magnetic state that is 3 meV an atom lower, which isn't used.", "method": "Plane-wave PAW DFT in our DFT code. rev-vdW-DF2 made the structures and vibrations, from starts that learned potentials proposed, and r²SCAN+rVV10, optB88-vdW and RPBE are single points on those structures. optB88-vdW is close kin to rev-vdW-DF2, so their agreement shows little. RPBE has no dispersion, so it binds large fragments too weakly, to the slab and to each other. A star marks what is adsorbed. Energies are electronic, with no zero-point energy unless they say so. PET-MAD ran with D3 dispersion. The slab is Rh100, with its lowest 50 atoms held, in a cell of 1.57 nm² by 25 Å, with a dipole correction. Its k-mesh is 2×2 shifted for structures and 3×3 for energies, which are extrapolated from a Gaussian smearing of 0.2 eV. Each energy had a search for lower electronic states. rev-vdW-DF2's also tested for a magnet, and the other methods have spin only where it found one. In a bond or a structure the slab's atoms are marked (s) and the layer's (l), and z is from the slab's highest atom under the layer alone. Atoms count as bonded within 1.22 times the sum of their covalent radii plus 0.1 Å, and hollows of different stacking aren't told apart. Wavenumbers are with the slab held still, so by the reduced mass the stretch of a bond to one of its atoms is too low, by up to about half where that atom is much the lighter. The layer is held still too, so the stretch of a heavy atom's bond to one of its light atoms can be several times too low. The layer's copies are spectators, and whatever the equation names is added to them. Every structure has that same count, which stay whole on the slab but are arranged anew, and its energy is taken against the layer alone, as its own search arranged it, which needn't be the lowest way. What is added can squeeze the spectators into the rest of a small cell, which can cost more than on a wide face at this coverage. Only a metal atom that is added, bare or in a complex, may bond to spectators, and not if one of its ligands is their like. Any other bond to one counts as another species, and so as another step. Whether such a layer would form, or last at a process's temperature, isn't tested here. Each reactant and product is at its lowest found, in a cell of its own with the whole layer.", "the_layer_alone_in_rev-vdW-DF2": {"copies_by_their_bonds": {"C to 1 Rh (×5)": 3}}, "search": "The learned potential PET-MAD began 18 scans and 40 guesses with the bonds half made, tried tops in 64 further arrangements of the spectators, and refined the lowest. DFT tried 3 of its lowest paths, and a lower one may exist. Moves between sites, of the spectators too, are taken to be faster than the step.", "known_errors": ["Against 15 barriers of small molecules on Ru, Rh, Ir and NiAl, derived from measurements (three are those of functionals that match molecular beams, one of them RPBE), the mean absolute error was 0.41 eV (46% of the mean size) in rev-vdW-DF2, 0.50 (55%) in r²SCAN+rVV10, 0.35 (39%) in optB88-vdW and 0.16 (18%) in RPBE. On average rev-vdW-DF2 put the 7 from the gas 0.56 eV (77%) too low, the 5 splittings on the surface 0.29 eV (31%) too low and the 3 recombinations 0.28 eV (22%) too high. In rev-vdW-DF2, 29 differences between them of over 0.2 eV (0.87 on average) were 58% off, and 86% had the right sign. So rev-vdW-DF2 missed our pass mark (0.2 eV and 25%, with differences under 50% off and 85% right in sign). RPBE met it. Trends between faces are barely tested. No measured case had a halogen, a precursor or a large ligand, or was on Mo or a silicide.", "That check is of clean faces. Among spectators only two values were checked, water's binding among O on Ru and CO's barrier to burning among O on Rh (with 0.44 of a layer, against the measured 0.5), and the mean absolute error was 0.18 eV (20% of the mean size) in rev-vdW-DF2, 0.33 (37%) in r²SCAN+rVV10, 0.18 (21%) in optB88-vdW and 0.27 (30%) in RPBE. These are too few for a pass.", "A lower arrangement may exist. A fragment that is no step's reactant has seldom had such a start.", "Of 161 random states and tops on covered faces, a search twice as long from another seed found one lower by over 0.1 eV for 29 (18%), by 1.12 eV at most, and only a higher one for 25. It found one for 1 of the 2 that had none.", "In 14 random cases with no spin in the narrower cells, VASP's r²SCAN+rVV10 gave the saddles' heights over their two ends within 0.008 eV of this program's on average (1.0% of their mean size), and 0.04 eV at worst."], "outcome": "The top is a saddle that was converged on DFT's forces, with a negative curvature along its mode. DFT relaxations from its two sides gave the structures before and after it. Those could stop at 0.05 eV/Å, so either may be a shelf and no true minimum.", "top_above_the_reactants_eV": {"covered": {"rev-vdW-DF2": 0.1, "r²SCAN+rVV10": 0.06, "optB88-vdW": 0.19}, "clean": {"rev-vdW-DF2": 0.13, "r²SCAN+rVV10": 0.11, "optB88-vdW": 0.22, "RPBE": 0.14}}, "top_above_the_free_molecule_eV": {"covered": {"rev-vdW-DF2": -0.92, "r²SCAN+rVV10": -1.21, "optB88-vdW": -0.86, "RPBE": 0.07, "range": "1.28 eV, 167% of their mean size (0.35 eV without RPBE)", "signs": "differ, but only by RPBE's"}, "clean": {"rev-vdW-DF2": -1.0, "r²SCAN+rVV10": -1.29, "optB88-vdW": -0.9, "RPBE": -0.21}}, "top_above_the_products_eV": {"covered": {"rev-vdW-DF2": 0.77, "r²SCAN+rVV10": 0.79, "optB88-vdW": 0.74, "RPBE": 0.71, "range": "0.08 eV, 11% of their mean size (0.05 eV without RPBE)"}}, "reaction_energy_eV": {"covered": {"rev-vdW-DF2": -0.66, "r²SCAN+rVV10": -0.74, "signs": "agree"}}, "rise_of_the_top_from_the_clean_face_eV": {"rev-vdW-DF2": 0.08, "r²SCAN+rVV10": 0.08, "optB88-vdW": 0.04, "RPBE": 0.28, "range": "0.24 eV, 200% of their mean size (0.04 eV without RPBE)", "signs": "agree"}, "rates": {"about": "By transition-state theory, at kT/h over the highest in free energy of the top and the two sides, with no tunnelling, diffusion or count of equivalent paths. Where two fragments meet, a constant is per site, and is to be multiplied by both coverages. The adsorbate's atoms vibrate harmonically on a rigid slab, with imaginary modes and those under 50 cm⁻¹ raised to that, which understates the entropy of what is loosely bound. They leave out the layer's own vibrations and the entropy of its arrangements.", "°C": [200, 300, 400], "forward": {"rev-vdW-DF2_zero_point_change_to_the_top_eV": -0.12, "rev-vdW-DF2_prefactor_over_the_top_at_300_°C_per_s": "4.6e+12", "log10_rate_constant_per_s": {"rev-vdW-DF2": [12.8, 12.8, 12.8], "r²SCAN+rVV10": [13.0, 13.1, 13.1], "optB88-vdW": [11.8, 12.0, 12.2], "RPBE": [12.2, 12.3, 12.4], "range": [1.2, 1.1, 0.9], "range_without_RPBE": [1.2, 1.1, 0.9]}}, "backward": {"rev-vdW-DF2_zero_point_change_to_the_top_eV": 0.01, "rev-vdW-DF2_prefactor_over_the_top_at_300_°C_per_s": "9.2e+12", "log10_rate_constant_per_s": {"rev-vdW-DF2": [4.6, 6.1, 7.2], "r²SCAN+rVV10": [4.1, 5.8, 6.9], "optB88-vdW": [4.9, 6.4, 7.4], "RPBE": [5.3, 6.6, 7.6], "range": [1.2, 0.8, 0.7], "range_without_RPBE": [0.8, 0.6, 0.5]}}, "from_the_gas": {"about": "Of an ideal gas that is trapped at every collision, and then either leaves or takes this step, on 15 sites a nm². It assumes a free way to where the path begins, which may be a ready hole in the layer, so the real chance may be orders of magnitude lower.", "collisions_per_site_and_s_at_10_Pa": [15000.0, 13000.0, 12000.0], "log10_chance_per_collision_if_the_way_in_is_free": {"rev-vdW-DF2": [0.0, 0.0, 0.0], "r²SCAN+rVV10": [0.0, 0.0, 0.0], "optB88-vdW": [0.0, 0.0, 0.0], "RPBE": [-4.5, -4.4, -4.3], "range": [4.5, 4.4, 4.3], "range_without_RPBE": [0.0, 0.0, 0.0]}}}, "in_rev-vdW-DF2": {"apart": {"HCHO*": "C to 1 Rh; O to 1 Rh", "HCO*": "C to 2 Rh; O to 1 Rh", "H*": "H to 3 Rh"}, "along_the_path": {"before": {"eV_against_the_top_on_the_structures_mesh": -0.02, "parting_C1–H3_Å": 1.25, "bonded": "C to 2 Rh; H to 1 Rh; O to 1 Rh"}, "top": {"eV_against_the_top_on_the_structures_mesh": 0.0, "parting_C1–H3_Å": 1.44, "bonded": "C to 2 Rh; H to 1 Rh; O to 1 Rh"}, "after": {"eV_against_the_top_on_the_structures_mesh": -0.62, "parting_C1–H3_Å": 2.79, "bonded": "C to 2 Rh; H to 3 Rh; O to 1 Rh"}}, "at_the_top": {"bonds_to_the_slab_Å": {"C1–Rh(s)": [2.13, 2.19], "H3–Rh(s)": [1.64], "O4–Rh(s)": [2.09]}, "own_bonds_Å": {"C1–H2": 1.11, "C1–O4": 1.31}, "bader_charge_e": -0.49, "bader_charges_e": {"C1": 0.51, "H2": 0.04, "H3": -0.02, "O4": -1.01}, "work_function_eV": {"the_layer_alone": 3.77, "with_it": 3.8}, "wavenumbers_cm-1": "511i 192 220 297 348 489 710 933 1177 1204 1816 2822", "to_the_nearest_spectators_Å": ["O4–H(l) 2.40", "H3–H(l) 2.43", "O4–H(l) 2.72"], "structure_Å": "C1 0.00 0.00 1.51; H2 -0.45 -0.60 2.32; H3 -1.07 0.96 1.51; O4 1.12 0.61 1.81; Rh(s) 0.22 -1.34 -0.14; Rh(s) -1.09 0.95 -0.13; Rh(s) 1.66 0.98 -0.18; H(l) 2.92 -0.88 2.35; H(l) -2.99 2.24 2.27; H(l) 0.67 2.68 3.51"}}, "notes": ["Some of the clean face's values are from a cell of another width."], "doubts": ["The barrier to getting through the layer from the gas has no estimate here, and may be what limits this step."], "run_times": ["a search for a fragment's layers with the learned potential PET-MAD (196 atoms): 5,414 s on 16 vCPUs (AMD EPYC).", "anneals by molecular dynamics, and relaxations with a learned potential, and not DFT (148 atoms): 151 s on one shared H100.", "relaxations with a learned potential, and not DFT (148 atoms): 2 s on one shared H100.", "rev-vdW-DF2 relaxation of a slab in our DFT code, 4 runs (148 atoms): 280 to 813 s each on 16 vCPUs (AMD EPYC).", "rev-vdW-DF2 single point on a slab in our DFT code, with a search for lower electronic states, 4 runs (148 to 152 atoms): 108 to 1,848 s each on 16 vCPUs (AMD EPYC, Intel Xeon).", "a search for a fragment's poses with the learned potential PET-MAD (104 atoms): 152 s on 16 vCPUs (Intel Xeon).", "a search for a step's saddles with the learned potential PET-MAD, 2 runs (104 to 152 atoms): 975 to 1,037 s each on 16 vCPUs (AMD EPYC, Intel Xeon).", "a search for a fragment's poses among spectators with the learned potential PET-MAD (152 atoms): 574 s on 16 vCPUs (Intel Xeon).", "rev-vdW-DF2 search for a saddle and its ends in our DFT code, with the learned potential PET-MAD choosing the steps (152 atoms): 1,636 s on 16 vCPUs (AMD EPYC).", "r²SCAN+rVV10 single point on a slab in our DFT code, with a search for lower electronic states, 2 runs (148 to 152 atoms): 548 to 562 s each on 16 vCPUs (AMD EPYC, Intel Xeon).", "optB88-vdW single point on a slab in our DFT code, with a search for lower electronic states, 2 runs (148 to 152 atoms): 145 to 185 s each on 16 vCPUs (AMD EPYC, Intel Xeon).", "RPBE single point on a slab in our DFT code, with a search for lower electronic states, 2 runs (148 to 152 atoms): 144 to 149 s each on 16 vCPUs (AMD EPYC, Intel Xeon).", "rev-vdW-DF2 force constants of an adsorbate by finite differences in our DFT code (152 atoms): 889 s on 16 vCPUs (AMD EPYC)."]}